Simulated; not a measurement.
{"series": "CH3CH(CH3)NCHCNCH(CH3)CH3*, on the clean faces of conductors", "what_changes": "the face", "about": "These values are gathered from the members' own records, and the series may have further members that aren't given here. A pair of members is compared in the methods that have both. The methods disagree on it if two put it in opposite orders, each by more than any stated margin, and it's otherwise too close to tell if one is within that margin. Signs are counted likewise. A percentage is null where the mean size is within the margin. Agreement between methods doesn't show that they're right.", "quantities": [{"quantity": "the energy of 8 CH4(g) + 2 NH3(g) → CH3CH(CH3)NCHCNCH(CH3)CH3* + 11.5 H2(g), in eV", "methods_and_checks": ["Plane-wave PAW DFT. rev-vdW-DF2 made the structures and vibrations, from starts that learned potentials proposed, and r²SCAN+rVV10, optB88-vdW and RPBE are single points on those structures. optB88-vdW is close kin to rev-vdW-DF2, so their agreement shows little, and RPBE has no dispersion, so it binds large fragments too weakly. A star marks what is adsorbed. Each fragment is alone in its cell on a clean face, where a film that grows is crowded and rough. Energies are electronic, with no zero-point energy unless they say so. Against 9 binding energies of H, O and small molecules on Ru, Rh and Ir, derived from measurements, the mean absolute error was 0.33 eV (29% of the mean size) in rev-vdW-DF2, 0.49 (43%) in r²SCAN+rVV10, 0.33 (29%) in optB88-vdW and 0.29 (25%) in RPBE. In rev-vdW-DF2, all of them were too strong. RPBE's error is mostly that of NH₃ and two alkanes, which it binds too weakly or not at all. In rev-vdW-DF2, 7 differences between them of over 0.2 eV (0.61 on average) were 25% off, and 100% had the right sign. So rev-vdW-DF2 missed our pass mark (0.2 eV and 25%, with differences under 50% off and 85% right in sign). Trends between faces are barely tested. No measured case had a halogen, a precursor or a large ligand, or was on Mo or a compound."], "members": [{"member": "CoSi(100)", "rev-vdW-DF2": 5.5, "r²SCAN+rVV10": 6.23, "optB88-vdW": 5.43, "RPBE": 9.06}, {"member": "CoSi₂(110)", "rev-vdW-DF2": 5.72, "r²SCAN+rVV10": 6.43, "optB88-vdW": 5.54, "RPBE": 9.05}, {"member": "CoSi₂(111)", "rev-vdW-DF2": 5.97, "r²SCAN+rVV10": 6.67, "optB88-vdW": 5.84, "RPBE": 9.12}], "agreement": {"margin": 0.05, "all methods but RPBE": {"on_each_member's_sign": {"agree": 3, "disagree": 0}, "on_each_pair's_order": {"agree": 3, "disagree": 0}}, "all methods": {"on_each_member's_sign": {"agree": 3, "disagree": 0}, "on_each_pair's_order": {"agree": 2, "disagree": 0, "too_close_to_tell": 1}}, "r²SCAN+rVV10 against rev-vdW-DF2": {"on_each_member's_sign": {"agree": 3, "disagree": 0}, "on_each_pair's_order": {"agree": 3, "disagree": 0}, "mean_difference": 0.713, "mean_absolute_difference_as_percent_of_the_mean_size": 12.4, "mean_absolute_difference_in_changes_between_members_as_percent_of_their_mean_size": 6.4}, "optB88-vdW against rev-vdW-DF2": {"on_each_member's_sign": {"agree": 3, "disagree": 0}, "on_each_pair's_order": {"agree": 3, "disagree": 0}, "mean_difference": -0.127, "mean_absolute_difference_as_percent_of_the_mean_size": 2.2, "mean_absolute_difference_in_changes_between_members_as_percent_of_their_mean_size": 23.4}, "RPBE against rev-vdW-DF2": {"on_each_member's_sign": {"agree": 3, "disagree": 0}, "on_each_pair's_order": {"agree": 2, "disagree": 0, "too_close_to_tell": 1}, "mean_difference": 3.35, "mean_absolute_difference_as_percent_of_the_mean_size": 58.4, "mean_absolute_difference_in_changes_between_members_as_percent_of_their_mean_size": 87.2}}}]}